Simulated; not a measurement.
{"material": "amorphous Si₆₀K₂₁Ca₁₉ oxide", "nominal_atomic_percent": {"Ca": 7.62, "K": 8.42, "O": 59.92, "Si": 24.05}, "how_its_cells_were_made": "The learned potential PET-MAD-S 1.6 cooled 6 melts of about 99 atoms (starting temperature 3400 to 4200 K) at 75 to 92 K/ps, with its pressure corrected to DFT's, to 45% of their starting temperature, and then to 300 K in a few ps. VASP, in r²SCAN+rVV10 without spin, then relaxed each glass's atoms and volume at 0 K. Springs kept the hot anions from pairing. So fast a quench leaves more disorder than a real glass has, and the composition may really crystallise or unmix.", "cell": "Number 2 of 6. One cell's values scatter about the glass's.", "atoms_in_the_cell": {"Ca": 7, "K": 8, "O": 59, "Si": 24}, "structure": {"method": "A learned potential's quench, last relaxed in r²SCAN+rVV10 by our DFT code.", "cubic_cell_side_angstrom": 11.717, "positions_angstrom": {"Ca": [[0.28, 4.26, 10.92], [1.5, 0.32, 5.69], [5.91, 2.98, 3.02], [8.65, 4.32, 1.07], [9.91, 9.12, 4.99], [4.81, 10.56, 7.08], [6.38, 7.68, 6.02]], "K": [[4.81, 2.91, 7.39], [1.12, 8.34, 8.23], [2.2, 5.47, 2.52], [8.85, 2.31, 8.85], [1.12, 3.47, 7.73], [8.21, 11.37, 0.81], [6.19, 5.82, 9.78], [0.69, 8.91, 0.79]], "O": [[10.59, 3.26, 0.85], [6.97, 1.31, 10.57], [2.51, 7.86, 3.66], [3.88, 5.24, 11.36], [6.97, 10.58, 9.86], [2.75, 0.34, 0.22], [6.09, 0.68, 8.05], [8.73, 11.0, 3.66], [11.02, 11.45, 4.88], [3.47, 9.65, 11.15], [8.92, 1.46, 4.92], [4.58, 8.85, 5.27], [2.5, 3.07, 0.28], [0.76, 10.76, 9.98], [8.1, 8.22, 9.42], [10.64, 0.46, 9.51], [5.51, 8.39, 10.03], [1.58, 2.49, 5.25], [6.45, 10.24, 2.74], [4.34, 4.01, 1.94], [7.66, 8.97, 4.76], [10.76, 3.22, 5.53], [8.35, 6.03, 2.53], [5.06, 2.89, 11.32], [0.71, 1.42, 1.28], [10.24, 1.22, 2.68], [0.17, 3.26, 3.09], [1.38, 6.11, 0.09], [3.8, 10.06, 2.95], [4.99, 0.7, 3.16], [7.53, 3.91, 10.84], [7.17, 2.51, 1.26], [1.1, 1.73, 10.35], [8.86, 3.94, 3.89], [3.06, 7.34, 10.05], [3.53, 9.39, 8.48], [8.66, 5.54, 7.84], [6.41, 9.13, 7.66], [6.16, 5.29, 7.15], [4.63, 0.09, 10.09], [0.56, 7.55, 5.56], [1.14, 0.79, 7.85], [7.79, 5.86, 5.26], [5.08, 11.17, 0.85], [1.96, 4.97, 9.53], [10.37, 9.58, 9.01], [8.22, 3.5, 6.39], [0.81, 5.02, 4.88], [10.62, 4.3, 9.19], [5.67, 2.29, 5.07], [6.38, 11.36, 5.1], [1.99, 9.75, 4.97], [9.44, 8.25, 6.98], [11.19, 5.67, 7.02], [10.31, 10.33, 11.62], [11.61, 8.8, 3.38], [3.87, 0.29, 5.6], [10.21, 6.25, 4.53], [10.38, 6.99, 9.13]], "Si": [[3.9, 8.71, 9.85], [2.52, 5.93, 10.68], [0.46, 3.41, 4.68], [9.19, 3.01, 5.19], [1.1, 8.49, 4.3], [6.69, 2.68, 11.44], [3.99, 3.81, 0.41], [10.79, 10.63, 10.17], [1.8, 1.61, 0.11], [8.79, 5.61, 3.96], [11.5, 6.11, 5.51], [7.27, 10.37, 4.14], [11.23, 2.29, 1.95], [0.58, 0.54, 9.3], [9.51, 8.28, 8.56], [6.18, 0.28, 9.57], [6.76, 9.1, 9.2], [7.64, 5.02, 6.7], [5.04, 10.96, 2.43], [9.85, 0.41, 4.06], [5.19, 0.8, 4.85], [10.22, 5.57, 8.34], [3.96, 11.16, 11.39], [3.42, 9.15, 4.26]]}}, "density": {"method": "The volume that VASP's r²SCAN+rVV10 gave after the learned potential's quench.", "known_error": "It was 4% from the measured density (root mean square) in 45 oxide glasses and dense films.", "g_per_cm3": 2.28}, "thermal_conductivity": {"method": "Calculated by the harmonic theory of Allen and Feldman, in r²SCAN+rVV10 without spin, by our plane-wave PAW DFT code. That relaxed the cell's atoms again at its volume, to 0.003 eV/Å, and found its force constants by perturbation theory, at 500 eV and Γ. They were interpolated to 4×4×4 wavevectors, with the long-ranged forces of the Born charges. A mode's diffusivity sums its couplings to the others by the heat flux, and we gave that sum's delta function a Gaussian's standard deviation of 1.3 meV, which is four spacings of the lower half of the modes. The modes have Bose–Einstein statistics, and the structure is frozen at every temperature. Anharmonicity, the long free paths of sound waves, any electrons' heat and a film's interfaces are left out.", "known_error": "It usually reads low, and it failed its check on films. For about 55 bulk oxide glasses at room temperature, it gave a median 0.8 of the measured value, and 0.65 to 1.1 for eight in ten. About a quarter of those were measured as diffusivities, which we multiplied by our own heat capacities. For 19 oxide and nitride films the median was 0.8 too, but that range was 0.5 to 1.6, and it predicted the changes between one laboratory's films no better than assuming none. In–Zn and In–Ga–Zn oxides read 0.45 to 0.75, and no oxide of Hf or Zr could be checked. Other temperatures are nearly unchecked, and the cold values can be much lower still, as Si₃N₄'s was at 100 K.", "at_300_k_w_per_m_k": 0.592, "along_x_y_and_z_at_300_k_w_per_m_k": [0.628, 0.633, 0.516], "by_temperature_w_per_m_k": {"100 K": 0.342, "150 K": 0.443, "200 K": 0.51, "250 K": 0.557, "300 K": 0.592, "400 K": 0.641, "500 K": 0.673, "600 K": 0.693}}, "dielectric_response": {"method": "Perturbation theory in r²SCAN+rVV10 by our DFT code, on a shifted 2×2×2 mesh, with the ions' part from the harmonic modes at Γ. One soft mode can dominate that part in a cell.", "known_error": "These weren't themselves checked against measurements. In 356 oxide cells both constants were a median 2% above those of a method in VASP, whose static constant erred by about 25% against measured oxides. That one was 1.6 to 1.8 times too high for five of nine films with much La or Zr, and only 0.4 to 0.6 of the four highest measured constants, those of Nb₂O₅, SrTa₂O₆, LaLuO₃ and a bismuth borate.", "electronic_dielectric_constant": 2.23, "static_dielectric_constant": 5.77, "mean_born_charges_e": {"Ca": 2.23, "K": 1.17, "O": -1.63, "Si": 2.96}}, "run_times": ["r²SCAN+rVV10 relaxation, perturbation theory with a field and Allen–Feldman sums in our DFT code (98 atoms): 475 s on 16 vCPUs (AMD EPYC)."]}